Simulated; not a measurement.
{"material": "amorphous Mg₀.₆Si₀.₄O₁.₀₂N₀.₂₅ on SiGe", "family": "amorphous insulators on silicon, germanium and other cubic channels", "design": {"channel": "SiGe", "host": "Mg", "guest": "Si", "share": 0.4, "nitrogen": 0.2}, "what": "one periodic stack of amorphous Mg₀.₆Si₀.₄O₁.₀₂N₀.₂₅ and SiGe(001), with two interfaces", "formula": "Mg39Ge44N20O77Si70", "method": "A stack is periodic, with two abrupt interfaces on SiGe(001), and has no native oxide, interlayer, hydrogen or fixed charge. The insulator has just enough extra anions to take the electrons of the faces' cut bonds. The channel is an unstrained, ordered cell of eight atoms, and not a random alloy. The insulator was melted and quenched between the faces by the learned potential PET-MAD, with every mass set to 25 u, under restraints that keep the channel whole, its back bonds free of anions, the anions apart and the film unpolarised. Then r²SCAN relaxed it for up to about eight steps at one k-point, with the channel's inner planes held, and lined up the two sides by the potentials at their atoms. The insulator's edges are medians over 6 cells of the glass alone, which PET-MAD quenched and r²SCAN relaxed. They are from PBE0 with 1/ε∞ of exact exchange, in one snapshot of PET-MAD's zero-point and 300 K vibrations. The channel's edges are HSE06's at r²SCAN's lattice, with the valence edge raised as spin–orbit coupling raises r²SCAN's. The code is our DFT code, but for the channel's lattice and spin–orbit shift and the glass's ε∞, which are VASP's.", "check_against_measurements": {"summary": "This method failed its check, against internal photoemission from one group on 12 channels and photoemission from seven groups on silicon. Between channels, a change in the insulator's conduction edge over the channel's valence edge was 0.68 eV off (root mean square), where 0.5 was allowed and predicting no change gives 0.70. A change of insulator was 0.69 eV off for electrons, against 0.64, and 0.87 for holes, against 0.92. Without silica, both were about twice as far off as predicting no change. Against internal photoemission, the conduction edges of insulators other than silica lay 0.5 eV too low on silicon, on average, and 0.5 eV too high on germanium. Barriers for holes were 0.7 eV too high on average, and Al₂O₃'s and HfO₂'s on silicon 0.9 to 2.3 eV too high. Nine of the alloy channels weren't compared, SiGe among them. The channel's gap, which the barrier for electrons subtracts, is unchecked, as are the density, the permittivity and the bonds.", "properties": {}}, "caveats": ["The potential feels no long-range field, and it sets where the ions near the interface end up, and so the interface's dipole. Melting eight pairs again in r²SCAN moved their mean barriers by up to 0.7 eV, and the standard errors leave that out.", "A stack has a gap if r²SCAN gives it over 0.3 eV at its one k-point. The others are averaged in, and the mean is unsound if they are the majority.", "By our own rule, a cell is partly crystallised if its cations' strongest Bragg peak is over half a perfect crystal's. Glassy ones have 0.15 to 0.4 of it, and some lie between.", "The hybrid's gaps of these glasses can miss those of real films by about 2 eV either way. Silica's is 9.9 eV against a measured 8.9 (Afanas'ev and Stesmans, 2000)."], "this_stack": {"electron_barrier_ev": null, "hole_barrier_ev": null, "r2scan_gap_at_one_k_point_ev": 0.085}, "mean_of_all_stacks": {"electron_barrier_ev": null, "hole_barrier_ev": null, "percent_with_a_gap": 30.0}, "partly_crystallised": false, "strongest_bragg_peak_of_the_cations": 0.161, "mean_atom_of_the_channel_faces": {"bonds_to_insulator_anions": 1.875, "bonds_to_insulator_cations": 0.125, "bonds_along_the_face": 0.125, "share_with_under_four_bonds": 0.0}, "largest_force_left_ev_angstrom": 0.197, "quench_ps": 13.8, "structure_from_learned_potential": {"lattice_angstrom": [[11.106, 0.0, 0.0], [0.0, 11.106, 0.0], [0.0, 0.0, 31.975]], "sites_fractional": [["Si", 0.032, 0.013, 0.4428], ["Ge", 0.2361, 0.2413, 0.4415], ["Si", 0.0321, 0.5078, 0.4424], ["Ge", 0.3027, 0.7979, 0.4371], ["Si", 0.5162, 0.0084, 0.4249], ["Ge", 0.7081, 0.217, 0.4384], ["Si", 0.5407, 0.5243, 0.4369], ["Ge", 0.7355, 0.736, 0.4284], ["Si", 0.1232, 0.3753, 0.394], ["Ge", 0.3806, 0.1374, 0.3909], ["Si", 0.1348, 0.8836, 0.3944], ["Ge", 0.3942, 0.6311, 0.3947], ["Si", 0.6261, 0.3755, 0.3927], ["Ge", 0.8817, 0.1229, 0.3983], ["Si", 0.6268, 0.874, 0.3845], ["Ge", 0.9011, 0.6269, 0.3957], ["Si", 0.0013, 0.2483, 0.3504], ["Ge", 0.2503, 0.0081, 0.3481], ["Si", 0.0127, 0.7563, 0.3496], ["Ge", 0.2516, 0.5041, 0.3512], ["Si", 0.5055, 0.2579, 0.3473], ["Ge", 0.7583, 0.0063, 0.3481], ["Si", 0.5027, 0.7485, 0.3453], ["Ge", 0.7558, 0.5038, 0.3505], ["Si", 0.1223, 0.125, 0.3039], ["Ge", 0.3778, 0.375, 0.3039], ["Si", 0.1223, 0.625, 0.3039], ["Ge", 0.3778, 0.875, 0.3039], ["Si", 0.6223, 0.125, 0.3039], ["Ge", 0.8778, 0.375, 0.3039], ["Si", 0.6223, 0.625, 0.3039], ["Ge", 0.8778, 0.875, 0.3039], ["Si", 0.0027, 0.0, 0.2605], ["Ge", 0.2472, 0.25, 0.2605], ["Si", 0.0027, 0.5, 0.2605], ["Ge", 0.2472, 0.75, 0.2605], ["Si", 0.5027, 0.0, 0.2605], ["Ge", 0.7472, 0.25, 0.2605], ["Si", 0.5027, 0.5, 0.2605], ["Ge", 0.7472, 0.75, 0.2605], ["Si", 0.1223, 0.375, 0.2171], ["Ge", 0.3778, 0.125, 0.2171], ["Si", 0.1223, 0.875, 0.2171], ["Ge", 0.3778, 0.625, 0.2171], ["Si", 0.6223, 0.375, 0.2171], ["Ge", 0.8778, 0.125, 0.2171], ["Si", 0.6223, 0.875, 0.2171], ["Ge", 0.8778, 0.625, 0.2171], ["Si", 0.0027, 0.25, 0.1737], ["Ge", 0.2472, 0.0, 0.1737], ["Si", 0.0027, 0.75, 0.1737], ["Ge", 0.2472, 0.5, 0.1737], ["Si", 0.5027, 0.25, 0.1737], ["Ge", 0.7472, 0.0, 0.1737], ["Si", 0.5027, 0.75, 0.1737], ["Ge", 0.7472, 0.5, 0.1737], ["Si", 0.1223, 0.125, 0.1303], ["Ge", 0.3778, 0.375, 0.1303], ["Si", 0.1223, 0.625, 0.1303], ["Ge", 0.3778, 0.875, 0.1303], ["Si", 0.6223, 0.125, 0.1303], ["Ge", 0.8778, 0.375, 0.1303], ["Si", 0.6223, 0.625, 0.1303], ["Ge", 0.8778, 0.875, 0.1303], ["Si", 0.0017, 0.0027, 0.0839], ["Ge", 0.2394, 0.2561, 0.0866], ["Si", 0.9989, 0.5064, 0.0894], ["Ge", 0.2408, 0.7545, 0.0865], ["Si", 0.4985, 0.0035, 0.0864], ["Ge", 0.7509, 0.2451, 0.0884], ["Si", 0.4991, 0.5065, 0.0859], ["Ge", 0.7435, 0.7519, 0.0856], ["Si", 0.1159, 0.3901, 0.0449], ["Ge", 0.368, 0.1306, 0.045], ["Si", 0.1115, 0.8694, 0.0398], ["Ge", 0.3753, 0.6387, 0.0426], ["Si", 0.6294, 0.3769, 0.0486], ["Ge", 0.8799, 0.1347, 0.0385], ["Si", 0.6135, 0.8746, 0.0421], ["Ge", 0.8726, 0.6205, 0.0452], ["Si", 0.9653, 0.3075, 0.0015], ["Ge", 0.2716, 0.9745, 0.001], ["Si", 0.9861, 0.7324, 0.9961], ["Ge", 0.2195, 0.5412, 0.9999], ["Si", 0.5102, 0.2523, 0.008], ["Ge", 0.7094, 0.0334, 0.0008], ["Si", 0.4787, 0.7716, 0.9946], ["Ge", 0.7906, 0.4489, 0.0048], ["Mg", 0.5512, 0.8077, 0.635], ["O", 0.4693, 0.0307, 0.7267], ["Si", 0.0201, 0.7274, 0.7901], ["N", 0.7443, 0.2589, 0.4925], ["O", 0.0146, 0.7858, 0.8927], ["O", 0.3339, 0.2393, 0.6733], ["Mg", 0.106, 0.4152, 0.6114], ["O", 0.6973, 0.9941, 0.9461], ["Mg", 0.233, 0.9408, 0.5879], ["N", 0.2411, 0.9152, 0.7369], ["O", 0.9478, 0.3355, 0.6149], ["Mg", 0.4175, 0.8881, 0.7591], ["Si", 0.418, 0.385, 0.8425], ["O", 0.2255, 0.5524, 0.6288], ["O", 0.1516, 0.1476, 0.8845], ["O", 0.9223, 0.6383, 0.638], ["O", 0.1022, 0.6462, 0.9851], ["Mg", 0.3831, 0.9379, 0.5112], ["O", 0.6363, 0.0959, 0.7851], ["Mg", 0.7101, 0.1044, 0.6468], ["Si", 0.8493, 0.3861, 0.8028], ["Mg", 0.4804, 0.6402, 0.7171], ["Mg", 0.8496, 0.3748, 0.9106], ["Mg", 0.0645, 0.6825, 0.5999], ["Mg", 0.0441, 0.0258, 0.638], ["Mg", 0.332, 0.6476, 0.5927], ["Si", 0.8092, 0.3639, 0.6292], ["Mg", 0.1117, 0.1067, 0.5225], ["Si", 0.5669, 0.1339, 0.74], ["O", 0.421, 0.9203, 0.4508], ["O", 0.9041, 0.0783, 0.8211], ["N", 0.6067, 0.0931, 0.4542], ["Mg", 0.3067, 0.0552, 0.6992], ["O", 0.0231, 0.9118, 0.6933], ["O", 0.5221, 0.6812, 0.8579], ["Mg", 0.0246, 0.0289, 0.8631], ["O", 0.8785, 0.0598, 0.661], ["O", 0.6669, 0.7962, 0.5105], ["O", 0.5338, 0.6895, 0.9567], ["Si", 0.7704, 0.0749, 0.9086], ["O", 0.8174, 0.1992, 0.9254], ["O", 0.0033, 0.9613, 0.4887], ["O", 0.5859, 0.7824, 0.6971], ["Mg", 0.1826, 0.6811, 0.5203], ["O", 0.8285, 0.629, 0.5202], ["Mg", 0.6848, 0.2264, 0.8302], ["Si", 0.9856, 0.1553, 0.7863], ["Mg", 0.3458, 0.2244, 0.5467], ["N", 0.6969, 0.7285, 0.5981], ["Mg", 0.9535, 0.6134, 0.699], ["O", 0.5471, 0.4816, 0.7126], ["O", 0.2679, 0.7506, 0.8891], ["O", 0.3225, 0.2722, 0.8414], ["O", 0.0379, 0.0432, 0.5774], ["Si", 0.1391, 0.7732, 0.8657], ["N", 0.784, 0.6519, 0.7205], ["O", 0.2764, 0.0526, 0.5381], ["O", 0.6173, 0.5772, 0.7929], ["O", 0.1408, 0.5751, 0.468], ["O", 0.4103, 0.8921, 0.6003], ["O", 0.4653, 0.3479, 0.9725], ["O", 0.7429, 0.2417, 0.6065], ["Mg", 0.4301, 0.3574, 0.7006], ["Mg", 0.225, 0.9963, 0.7951], ["Mg", 0.791, 0.9568, 0.7919], ["O", 0.0878, 0.508, 0.6897], ["N", 0.2741, 0.504, 0.9478], ["Si", 0.1377, 0.8286, 0.7134], ["Mg", 0.6827, 0.8887, 0.5619], ["O", 0.8947, 0.7886, 0.8005], ["Mg", 0.2574, 0.6163, 0.7753], ["Si", 0.3647, 0.3854, 0.9379], ["O", 0.1179, 0.3701, 0.8566], ["O", 0.8087, 0.3682, 0.6804], ["Mg", 0.6629, 0.3616, 0.5613], ["O", 0.4262, 0.7122, 0.7753], ["N", 0.9328, 0.1037, 0.7407], ["O", 0.177, 0.7402, 0.6726], ["O", 0.7473, 0.4831, 0.9531], ["N", 0.077, 0.7148, 0.7434], ["Mg", 0.7183, 0.6549, 0.9435], ["O", 0.6714, 0.1508, 0.7045], ["Si", 0.8791, 0.8191, 0.911], ["Si", 0.289, 0.1818, 0.629], ["N", 0.5921, 0.5617, 0.5425], ["Mg", 0.9, 0.1681, 0.5778], ["O", 0.2494, 0.2919, 0.4952], ["O", 0.2811, 0.7952, 0.4914], ["O", 0.1914, 0.0554, 0.9604], ["O", 0.4651, 0.4672, 0.4757], ["O", 0.3907, 0.9632, 0.8145], ["O", 0.3313, 0.5407, 0.5391], ["N", 0.2217, 0.0518, 0.642], ["Mg", 0.554, 0.0066, 0.8318], ["Si", 0.4895, 0.6208, 0.8107], ["O", 0.6071, 0.9846, 0.6198], ["O", 0.426, 0.4298, 0.8938], ["O", 0.4934, 0.6331, 0.6191], ["O", 0.968, 0.5038, 0.9033], ["N", 0.9529, 0.4383, 0.4814], ["Si", 0.9034, 0.9962, 0.7065], ["O", 0.6564, 0.8553, 0.8188], ["Si", 0.2517, 0.1285, 0.9217], ["Mg", 0.815, 0.247, 0.7238], ["Mg", 0.9364, 0.933, 0.5448], ["O", 0.6741, 0.0883, 0.8706], ["O", 0.497, 0.2613, 0.746], ["Si", 0.8794, 0.3166, 0.5045], ["O", 0.1563, 0.9117, 0.8471], ["O", 0.8945, 0.5259, 0.8025], ["O", 0.8373, 0.408, 0.5449], ["Mg", 0.7022, 0.5081, 0.687], ["O", 0.7417, 0.3463, 0.7711], ["O", 0.5288, 0.891, 0.8856], ["Si", 0.1778, 0.2448, 0.8423], ["O", 0.9311, 0.8098, 0.5876], ["O", 0.31, 0.5761, 0.7124], ["Si", 0.8369, 0.7446, 0.6192], ["N", 0.6995, 0.475, 0.6182], ["O", 0.533, 0.0105, 0.5429], ["O", 0.1326, 0.1184, 0.4555], ["N", 0.1151, 0.6708, 0.826], ["N", 0.7491, 0.7575, 0.8921], ["Mg", 0.3931, 0.6321, 0.9084], ["O", 0.2784, 0.2683, 0.9343], ["O", 0.369, 0.0583, 0.906], ["Si", 0.6828, 0.653, 0.5098], ["N", 0.13, 0.1506, 0.8042], ["O", 0.0183, 0.3104, 0.9558], ["Si", 0.6265, 0.796, 0.8647], ["O", 0.7983, 0.8303, 0.6591], ["O", 0.8829, 0.9718, 0.9004], ["O", 0.8101, 0.3435, 0.849], ["Si", 0.7361, 0.7847, 0.7029], ["O", 0.4224, 0.1435, 0.6022], ["Mg", 0.177, 0.4452, 0.5138], ["O", 0.976, 0.2245, 0.5238], ["Mg", 0.5127, 0.9946, 0.9353], ["Mg", 0.5766, 0.4078, 0.7709], ["O", 0.5835, 0.1382, 0.9879], ["O", 0.2319, 0.2803, 0.5959], ["O", 0.7901, 0.0255, 0.5519], ["Mg", 0.0191, 0.5195, 0.8479], ["N", 0.3824, 0.5115, 0.8146], ["N", 0.4007, 0.894, 0.9785], ["Si", 0.2013, 0.5891, 0.6777], ["Si", 0.6239, 0.5938, 0.5967], ["Mg", 0.7738, 0.6513, 0.7842], ["N", 0.0583, 0.5443, 0.554], ["O", 0.2029, 0.7651, 0.5748], ["Si", 0.4625, 0.4809, 0.5267], ["Mg", 0.1083, 0.4173, 0.9192], ["N", 0.8794, 0.7768, 0.9628], ["N", 0.6504, 0.616, 0.4577], ["O", 0.4838, 0.3482, 0.5472], ["Si", 0.4874, 0.0142, 0.5918], ["O", 0.5474, 0.3348, 0.8297], ["Si", 0.9266, 0.5218, 0.5291], ["Mg", 0.6749, 0.0923, 0.5127], ["O", 0.9579, 0.3021, 0.7845], ["O", 0.7924, 0.9096, 0.7289], ["Mg", 0.3494, 0.9069, 0.8705]]}, "structure_after_r2scan": {"lattice_angstrom": [[11.106, 0.0, 0.0], [0.0, 11.106, 0.0], [0.0, 0.0, 31.975]], "sites_fractional": [["Si", 0.0304, 0.0058, 0.4391], ["Ge", 0.2306, 0.2364, 0.4396], ["Si", 0.0302, 0.5009, 0.4404], ["Ge", 0.2978, 0.79, 0.4344], ["Si", 0.509, 0.0041, 0.4223], ["Ge", 0.7022, 0.2129, 0.4364], ["Si", 0.5403, 0.5164, 0.4366], ["Ge", 0.7188, 0.7421, 0.439], ["Si", 0.1223, 0.3723, 0.3914], ["Ge", 0.3756, 0.1377, 0.3897], ["Si", 0.1328, 0.8774, 0.3914], ["Ge", 0.393, 0.6248, 0.3939], ["Si", 0.627, 0.3739, 0.3902], ["Ge", 0.8795, 0.1194, 0.3967], ["Si", 0.6262, 0.8696, 0.3853], ["Ge", 0.8912, 0.6335, 0.4004], ["Si", 0.9993, 0.2459, 0.3495], ["Ge", 0.2495, 0.0059, 0.3474], ["Si", 0.0055, 0.7507, 0.35], ["Ge", 0.2515, 0.5018, 0.3502], ["Si", 0.504, 0.256, 0.3469], ["Ge", 0.7552, 0.0022, 0.3481], ["Si", 0.5023, 0.7462, 0.3458], ["Ge", 0.7582, 0.5069, 0.3513], ["Si", 0.1223, 0.125, 0.3039], ["Ge", 0.3778, 0.375, 0.3039], ["Si", 0.1223, 0.625, 0.3039], ["Ge", 0.3778, 0.875, 0.3039], ["Si", 0.6223, 0.125, 0.3039], ["Ge", 0.8778, 0.375, 0.3039], ["Si", 0.6223, 0.625, 0.3039], ["Ge", 0.8778, 0.875, 0.3039], ["Si", 0.0027, 0.0, 0.2605], ["Ge", 0.2472, 0.25, 0.2605], ["Si", 0.0027, 0.5, 0.2605], ["Ge", 0.2472, 0.75, 0.2605], ["Si", 0.5027, 0.0, 0.2605], ["Ge", 0.7472, 0.25, 0.2605], ["Si", 0.5027, 0.5, 0.2605], ["Ge", 0.7472, 0.75, 0.2605], ["Si", 0.1223, 0.375, 0.2171], ["Ge", 0.3778, 0.125, 0.2171], ["Si", 0.1223, 0.875, 0.2171], ["Ge", 0.3778, 0.625, 0.2171], ["Si", 0.6223, 0.375, 0.2171], ["Ge", 0.8778, 0.125, 0.2171], ["Si", 0.6223, 0.875, 0.2171], ["Ge", 0.8778, 0.625, 0.2171], ["Si", 0.0027, 0.25, 0.1737], ["Ge", 0.2472, 0.0, 0.1737], ["Si", 0.0027, 0.75, 0.1737], ["Ge", 0.2472, 0.5, 0.1737], ["Si", 0.5027, 0.25, 0.1737], ["Ge", 0.7472, 0.0, 0.1737], ["Si", 0.5027, 0.75, 0.1737], ["Ge", 0.7472, 0.5, 0.1737], ["Si", 0.1223, 0.125, 0.1303], ["Ge", 0.3778, 0.375, 0.1303], ["Si", 0.1223, 0.625, 0.1303], ["Ge", 0.3778, 0.875, 0.1303], ["Si", 0.6223, 0.125, 0.1303], ["Ge", 0.8778, 0.375, 0.1303], ["Si", 0.6223, 0.625, 0.1303], ["Ge", 0.8778, 0.875, 0.1303], ["Si", 0.0022, 0.9995, 0.0834], ["Ge", 0.2415, 0.2527, 0.0858], ["Si", 0.0013, 0.5034, 0.0883], ["Ge", 0.2408, 0.7517, 0.0857], ["Si", 0.4993, 0.0002, 0.086], ["Ge", 0.7486, 0.2452, 0.0878], ["Si", 0.4982, 0.5054, 0.0861], ["Ge", 0.7455, 0.7497, 0.0854], ["Si", 0.1143, 0.3821, 0.0426], ["Ge", 0.3659, 0.1212, 0.0433], ["Si", 0.109, 0.8635, 0.0383], ["Ge", 0.3713, 0.6295, 0.0411], ["Si", 0.6232, 0.3754, 0.0475], ["Ge", 0.8771, 0.1283, 0.0383], ["Si", 0.6119, 0.8669, 0.041], ["Ge", 0.8728, 0.6171, 0.0437], ["Si", 0.9584, 0.2988, 0.0013], ["Ge", 0.27, 0.9628, 0.9989], ["Si", 0.9889, 0.7225, 0.9934], ["Ge", 0.2182, 0.5292, 0.9965], ["Si", 0.5091, 0.2427, 0.008], ["Ge", 0.7078, 0.0237, 0.9996], ["Si", 0.4763, 0.7624, 0.9942], ["Ge", 0.7879, 0.4426, 0.0048], ["Mg", 0.542, 0.7972, 0.6366], ["O", 0.4613, 0.995, 0.7171], ["Si", 0.9946, 0.6616, 0.7839], ["N", 0.7389, 0.2553, 0.4899], ["O", 0.0044, 0.7703, 0.8843], ["O", 0.3222, 0.2049, 0.6714], ["Mg", 0.104, 0.3913, 0.6151], ["O", 0.6882, 0.9875, 0.9433], ["Mg", 0.2286, 0.923, 0.5824], ["N", 0.2308, 0.8741, 0.731], ["O", 0.9429, 0.3153, 0.6098], ["Mg", 0.4116, 0.853, 0.7531], ["Si", 0.4164, 0.3467, 0.8402], ["O", 0.243, 0.5283, 0.6253], ["O", 0.1469, 0.1148, 0.8786], ["O", 0.9139, 0.6209, 0.631], ["O", 0.1056, 0.6385, 0.9813], ["Mg", 0.3761, 0.9251, 0.5076], ["O", 0.6353, 0.0405, 0.7743], ["Mg", 0.7062, 0.0851, 0.6406], ["Si", 0.8492, 0.3789, 0.7904], ["Mg", 0.4674, 0.6026, 0.717], ["Mg", 0.8538, 0.3657, 0.9118], ["Mg", 0.0689, 0.6659, 0.6007], ["Mg", 0.0313, 0.977, 0.6307], ["Mg", 0.3365, 0.6337, 0.5894], ["Si", 0.8037, 0.3445, 0.6244], ["Mg", 0.1093, 0.0953, 0.5194], ["Si", 0.5615, 0.0932, 0.7334], ["O", 0.4144, 0.9134, 0.4473], ["O", 0.8978, 0.0562, 0.8176], ["N", 0.6032, 0.0875, 0.4508], ["Mg", 0.2947, 0.0148, 0.6936], ["O", 0.0096, 0.8734, 0.6879], ["O", 0.5145, 0.6477, 0.8565], ["Mg", 0.0175, 0.9944, 0.8582], ["O", 0.8685, 0.0211, 0.6544], ["O", 0.7022, 0.788, 0.4969], ["O", 0.5307, 0.6809, 0.9557], ["Si", 0.7596, 0.0496, 0.9025], ["O", 0.7925, 0.1903, 0.9052], ["O", 0.9995, 0.9466, 0.4834], ["O", 0.5646, 0.7524, 0.6981], ["Mg", 0.1778, 0.6685, 0.5181], ["O", 0.8433, 0.6109, 0.5108], ["Mg", 0.699, 0.221, 0.8478], ["Si", 0.9765, 0.1269, 0.7809], ["Mg", 0.3404, 0.2093, 0.5459], ["N", 0.7127, 0.6944, 0.5727], ["Mg", 0.9443, 0.5832, 0.6919], ["O", 0.531, 0.444, 0.7116], ["O", 0.258, 0.728, 0.8826], ["O", 0.319, 0.236, 0.8358], ["O", 0.0349, 0.0263, 0.5714], ["Si", 0.1294, 0.7457, 0.8577], ["N", 0.7731, 0.6221, 0.7163], ["O", 0.2729, 0.0393, 0.5337], ["O", 0.6101, 0.5479, 0.7902], ["O", 0.1408, 0.5673, 0.4649], ["O", 0.4061, 0.8701, 0.5951], ["O", 0.4554, 0.3209, 0.9692], ["O", 0.7388, 0.2224, 0.6003], ["Mg", 0.4215, 0.3145, 0.7007], ["Mg", 0.2159, 0.965, 0.7876], ["Mg", 0.7869, 0.9341, 0.7847], ["O", 0.0793, 0.475, 0.6747], ["N", 0.2747, 0.4864, 0.9443], ["Si", 0.1221, 0.7882, 0.71], ["Mg", 0.6787, 0.8794, 0.555], ["O", 0.888, 0.7566, 0.7934], ["Mg", 0.2482, 0.5864, 0.7741], ["Si", 0.3576, 0.3619, 0.9348], ["O", 0.1122, 0.3347, 0.8513], ["O", 0.8044, 0.3368, 0.6751], ["Mg", 0.6623, 0.3467, 0.5561], ["O", 0.4154, 0.678, 0.7745], ["N", 0.9177, 0.0652, 0.7368], ["O", 0.1598, 0.7072, 0.6662], ["O", 0.7497, 0.4719, 0.9516], ["N", 0.0598, 0.67, 0.7369], ["Mg", 0.7134, 0.6442, 0.9436], ["O", 0.6629, 0.1249, 0.6976], ["Si", 0.8737, 0.7982, 0.9071], ["Si", 0.2772, 0.1523, 0.6266], ["N", 0.589, 0.5386, 0.5379], ["Mg", 0.9028, 0.1544, 0.5751], ["O", 0.2447, 0.2793, 0.4935], ["O", 0.2772, 0.7833, 0.4885], ["O", 0.1882, 0.0369, 0.9569], ["O", 0.4596, 0.4468, 0.4713], ["O", 0.3843, 0.9375, 0.8067], ["O", 0.333, 0.5253, 0.5354], ["N", 0.2091, 0.021, 0.6366], ["Mg", 0.5489, 0.9774, 0.8237], ["Si", 0.4816, 0.5865, 0.8094], ["O", 0.6046, 0.9622, 0.6135], ["O", 0.4224, 0.3893, 0.8904], ["O", 0.5053, 0.6308, 0.6141], ["O", 0.9778, 0.482, 0.9011], ["N", 0.9615, 0.4189, 0.4785], ["Si", 0.8933, 0.9615, 0.7007], ["O", 0.6502, 0.8096, 0.8128], ["Si", 0.2452, 0.1066, 0.9173], ["Mg", 0.808, 0.2166, 0.7196], ["Mg", 0.9314, 0.9202, 0.5396], ["O", 0.6649, 0.0486, 0.8639], ["O", 0.495, 0.22, 0.7447], ["Si", 0.8785, 0.3042, 0.5014], ["O", 0.1507, 0.8838, 0.8389], ["O", 0.917, 0.5154, 0.7898], ["O", 0.8408, 0.3962, 0.5415], ["Mg", 0.699, 0.4606, 0.6989], ["O", 0.7424, 0.3601, 0.7562], ["O", 0.5173, 0.8626, 0.8788], ["Si", 0.1737, 0.2112, 0.8363], ["O", 0.9283, 0.8088, 0.5881], ["O", 0.2943, 0.5492, 0.7107], ["Si", 0.8287, 0.7203, 0.6092], ["N", 0.6983, 0.4554, 0.6124], ["O", 0.5284, 0.989, 0.5379], ["O", 0.1315, 0.1091, 0.4516], ["N", 0.1064, 0.6377, 0.8204], ["N", 0.7407, 0.7388, 0.8898], ["Mg", 0.3833, 0.6233, 0.9086], ["O", 0.2605, 0.2507, 0.9293], ["O", 0.3638, 0.0384, 0.9012], ["Si", 0.6971, 0.6411, 0.5157], ["N", 0.1231, 0.1249, 0.7964], ["O", 0.9918, 0.289, 0.9528], ["Si", 0.6174, 0.7654, 0.8609], ["O", 0.7369, 0.7743, 0.6461], ["O", 0.8753, 0.9532, 0.8976], ["O", 0.8136, 0.3543, 0.8381], ["Si", 0.7159, 0.7472, 0.6971], ["O", 0.4147, 0.1193, 0.599], ["Mg", 0.1789, 0.4344, 0.5127], ["O", 0.9689, 0.2048, 0.519], ["Mg", 0.5047, 0.9637, 0.929], ["Mg", 0.5678, 0.3717, 0.7707], ["O", 0.5968, 0.1392, 0.9892], ["O", 0.2243, 0.2553, 0.5943], ["O", 0.7856, 0.0128, 0.546], ["Mg", 0.0201, 0.4843, 0.8451], ["N", 0.3829, 0.47, 0.8104], ["N", 0.3955, 0.8797, 0.9752], ["Si", 0.1978, 0.5601, 0.6726], ["Si", 0.6241, 0.5716, 0.5912], ["Mg", 0.7433, 0.6569, 0.7811], ["N", 0.0627, 0.5333, 0.5513], ["O", 0.2012, 0.7486, 0.5719], ["Si", 0.4603, 0.4603, 0.5225], ["Mg", 0.1083, 0.3813, 0.9171], ["N", 0.8823, 0.7593, 0.9585], ["N", 0.6434, 0.6069, 0.4594], ["O", 0.4804, 0.3266, 0.5424], ["Si", 0.4815, 0.9928, 0.5875], ["O", 0.5497, 0.2967, 0.829], ["Si", 0.9348, 0.5052, 0.5261], ["Mg", 0.6685, 0.0891, 0.5104], ["O", 0.9411, 0.2727, 0.7738], ["O", 0.7791, 0.8733, 0.7176], ["Mg", 0.3373, 0.8862, 0.8631]]}, "definitions": "The barrier for holes is the channel's valence edge less the insulator's, and that for electrons is the insulator's conduction edge less the channel's. By our own rule, the glass's valence edge passes over one filled level for every 20 anions, which in oxides usually puts it 0.2 to 0.7 eV under the highest, and with nitrogen can put it further. Its conduction edge passes over up to as many empty levels that are spread over fewer than ten atoms.", "notes_on_the_results": {"why_null": "Most of this design's stacks have no gap, so charge can cross their interfaces and pin the line-up. The mean barriers are left null, as are those of each stack with no gap."}, "run_times": ["r²SCAN and HSE06 on the channel's crystal in our DFT code (8 atoms): 40 s on 16 vCPUs (AMD EPYC).", "melt, quench and vibrations of the glass with PET-MAD, 6 runs (125 atoms): 2,626 to 3,524 s each on 4 vCPUs (AMD EPYC).", "r²SCAN relaxation of the glass in our DFT code, 6 runs (125 atoms): 134 to 455 s each on 16 vCPUs (AMD EPYC, Intel Xeon).", "levels of the glass in our DFT code, once with HSE06 and twice with dielectric-dependent PBE0, 6 runs (125 atoms): 234 to 472 s each on 16 vCPUs (AMD EPYC, Intel Xeon).", "melt and quench of the insulator on the channel with PET-MAD, 10 runs (250 atoms): 728 to 2,242 s each on 16 vCPUs (AMD EPYC, Intel Xeon).", "r²SCAN relaxation of the stack in our DFT code, 10 runs (250 atoms): 148 to 385 s each on 16 vCPUs (AMD EPYC, Intel Xeon)."]}